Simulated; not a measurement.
{"formula": "Ti5In", "space_group": "Cmmm", "property": "magnetic moments under pressure", "method": {"name": "r²SCAN, from cells of slightly less and more volume with the shape and atoms relaxed, at 0 K", "program": "dft", "known_error": "In our tests of r²SCAN on three strongly magnetic metals, the net moment's fall with pressure was within 12% of the measured one in two of them, but three times too small in YFe₂, and in 29 crystals whose d ln m/d ln V was 1 or more, another meta-GGA found no magnetic order in half, and typically differed by a factor of two in the rest."}, "notes": ["The remaining notes are on the crystal's structure and ground state.", "r²SCAN can give a metal moments that are too large, or that the real one lacks, and can choose the wrong order."], "values": {"log_moment_slope_with_log_volume": 1.5, "hydrostatic_bulk_modulus_GPa": 108}, "structure": {"cell": {"a": 4.115, "b": 12.715, "c": 4.132}, "sites": [["Ti", "2a", 0, 0, 0], ["Ti", "4i", 0, 0.3266, 0], ["Ti", "4j", 0, 0.1729, 0.5], ["In", "2c", 0.5, 0, 0.5]], "relaxed_in": "r²SCAN", "starting_structure": "a calculated one from the Alexandria database"}, "ground_state": {"method": "r²SCAN", "program": "dft", "energy_above_hull_meV_per_atom": 7, "magnetic_order": "antiferromagnetic"}, "notes_on_the_results": {"notes": ["With 2% less and more volume (steps of 0.02 in ln V), and the shape and atoms relaxed, in the same magnetic order, the pressure changes by +2.25 and −2.08 GPa, which is a bulk modulus of 108 GPa. Each 1% of volume changes a by 0.33%, b by 0.32% and c by 0.35%.", "The integral of the spin density's size, which is 0.43 μB per atom, changes by −3.03% when squeezed and by +2.96% when stretched, so d ln m/d ln V is 1.50."]}, "run_times": {"this_property": ["r²SCAN relaxation in a fixed cell, 6 runs (12 atoms, 400 k-points, spin-polarised): from 27 s (1 step) to 48 s (3 steps) on 16 vCPUs (AMD EPYC), summing to 3.8 min."]}}